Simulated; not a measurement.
{"formula": "Nb10Ge6S", "space_group": "P-31m", "property": "electric field gradients and quadrupole couplings", "method": {"name": "r²SCAN", "program": "dft", "known_error": "In our tests on 74 crystals, 83 quadrupole couplings of various elements lay typically 10% from the measured ones, and within 25% four times in five, though small ones can be far off."}, "notes": ["The gradients are for atoms at rest. Vzz is the tensor's principal value of largest size. A coupling is the size of eQVzz/h, for the isotope's tabulated quadrupole moment Q (Stone, IAEA, INDC(NDS)-0833, 2021). A site's number counts its element's sites in the structure's order."], "caution": "Some of these results are doubtful; see the notes after them.", "values": {"sites": {"Nb1": {"Vzz_1e21_V_per_m2": -5.31, "asymmetry": 0.0, "Vzz_axis": "along c (towards a neighbouring Nb)", "isotope": "93Nb", "quadrupole_coupling_size_MHz": 41.1, "highest_NQR_line_MHz": 6.84}, "Nb2": {"Vzz_1e21_V_per_m2": -2.47, "asymmetry": 0.0, "Vzz_axis": "along c (towards a neighbouring Nb)", "isotope": "93Nb", "quadrupole_coupling_size_MHz": 19.1, "highest_NQR_line_MHz": 3.19}, "Nb3": {"Vzz_1e21_V_per_m2": 2.43, "asymmetry": 0.66, "Vzz_axis": "along c", "isotope": "93Nb", "quadrupole_coupling_size_MHz": 18.8, "highest_NQR_line_MHz": 3.03}, "Ge": {"Vzz_1e21_V_per_m2": 8.37, "asymmetry": 0.58, "isotope": "73Ge", "quadrupole_coupling_size_MHz": 39.7, "highest_NQR_line_MHz": 6.43}, "S": {"Vzz_1e21_V_per_m2": -0.2, "asymmetry": 0.0, "isotope": "33S", "quadrupole_coupling_size_MHz": 0.343, "highest_NQR_line_MHz": 0.172}}}, "structure": {"cell": {"a": 7.773, "c": 5.344}, "sites": [["Nb", "2c", "1/3", "2/3", 0], ["Nb", "2d", "1/3", "2/3", 0.5], ["Nb", "6k", 0.2553, 0, 0.261], ["Ge", "6k", 0.3956, 0, 0.7483], ["S", "1a", 0, 0, 0]], "relaxed_in": "r²SCAN", "starting_structure": "a guess, made by putting other elements into another crystal's structure, and relaxing or resizing it with learned potentials"}, "ground_state": {"method": "r²SCAN", "program": "dft", "energy_above_hull_meV_per_atom": 2, "magnetic_order": "none"}, "notes_on_the_results": {"notes": ["By Löwdin's projections, Nb1's d orbitals hold 4.39 electrons, and dxy + dx²−y² − (dxz + dyz)/2 − dz² is −0.17, with z along the axis of Vzz; Nb2's d orbitals hold 4.40 electrons, and dxy + dx²−y² − (dxz + dyz)/2 − dz² is −0.07, with z along the axis of Vzz; Nb3's d orbitals hold 4.38 electrons, and dxy + dx²−y² − (dxz + dyz)/2 − dz² is +0.06, with z along the axis of Vzz. These counts move charge from anions to cations, so they compare only between sites with like neighbours, and to about 0.03 electron. A positive imbalance makes Vzz more positive, but uneven p orbitals, which aren't counted, often outweigh it.", "At Ge and S, a coarser mesh of k-points may change the gradient by up to a quarter, or by 0.04 × 10²¹ V/m² where it is small."]}, "run_times": {"this_property": ["r²SCAN single point with electric field gradients, 2 runs (17 atoms): 14 s (324 k-points) and 22 s (768 k-points) on 16 vCPUs (Intel Xeon).", "r²SCAN single point (17 atoms, 324 k-points): 9 s on 16 vCPUs (AMD EPYC).", "Together these used 12 vCPU-minutes."]}}